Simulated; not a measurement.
{"formula": "AgCrSnSe2S2", "space_group": "Imm2", "property": "lattice thermal conductivity", "of": {"temperature_K": 600}, "method": {"name": "the phonons' Boltzmann equation with three-phonon, four-phonon and isotope scattering but none by spins, and wave-like tunnelling between branches, on forces from r²SCAN", "program": "The DFT code, phono3py 4.13 and FourPhonon 1.3, with our own scripts for the force constants", "known_error": "In our test of r²SCAN near 300 K on 7 crystals with such strongly damped phonons, it was typically a factor of 1.4 from the measured value, and mostly too low. None of those was a metal or a magnet, or held hydrogen."}, "notes": ["Se and S are ordered here on sites with like surroundings, over which a real sample may mix them at random. The conductivity is the ordered model's. Scattering by disorder is left out, so the disordered alloy's may be several times lower, above all where it mixes unlike masses.", "The conductivity is a mean over directions, for the perfect lattice as it is at 0 K, whether or not that survives to this temperature.", "The forces are those of the antiferromagnetic state that was calculated, at 0 K. Heat that the spins carry is left out, and so is their scattering of phonons. That scattering would lower the lattice's part, above all where the spins are disordered. In our test at 300 K, MnF₂, MnO and MnTe, and NiO and Fe₂O₃ with a U, came out at 0.7 to 1.4 times their measured conductivities, but Cr₂O₃ at 3.4 times.", "The strongest bonds set the cubic forces' share, which says little of a loosely held atom.", "The carriers' medians are weighted by the heat that each mode carries, and that of the free path needn't be the product of the other two. These medians follow whichever modes still carry the heat, so more scattering can raise them.", "Branches are counted from the lowest at each wavevector.", "The phonons' mesh has 630 wavevectors, and a listed mode's share of the heat is that of all its equivalent wavevectors together. The modes nearest Γ also stand for the longer waves that the mesh misses, so their shares, and those of the lowest frequencies, depend on the mesh. The four-phonon rates are sampled at random, so the lifetime and share of a mode that is scattered mostly that way can be far off.", "Tunnelling between branches is in the conductivity, and is left out of the shares of the heat and of the medians.", "An element's sites are numbered in the order in which the structure lists them.", "The heat capacity and the diffusivity too are the vibrations' alone.", "Wavevectors q are in the reciprocal axes of the conventional cell.", "The values leave out spin–orbit coupling.", "The remaining notes are on the crystal's structure and ground state.", "r²SCAN can choose the wrong magnetic order, or give one to a crystal that really has none."], "caution": "Some of these results are doubtful; see the notes after them.", "values": {"conductivity_W_per_m_K": 1.2, "conductivity_by_axis_W_per_m_K": {"a": 1.2, "b": 1.4, "c": 1.2}, "isotopically_pure_conductivity_W_per_m_K": 1.3, "conductivity_in_100_nm_grains_W_per_m_K": 0.95, "conductivity_by_axis_within_one_100_nm_grain_W_per_m_K": {"a": 0.91, "b": 1.1, "c": 0.86}, "frequency_below_which_heat_is_carried_in_100_nm_grains_cm-1": {"50%": 37, "90%": 102}, "percent_of_heat_by_the_lowest_three_branches_in_100_nm_grains": 74, "lattice_thermal_diffusivity_mm2_per_s": 0.68, "isochoric_heat_capacity_MJ_per_m3_K": 1.83, "heat_carriers": {"median_free_path_nm": 26, "median_speed_km_per_s": 2.0, "median_lifetime_ps": 11, "percent_of_heat_capacity_that_carries_half_the_heat": 0.45}, "frequency_below_which_heat_is_carried_cm-1": {"50%": 32, "90%": 94}, "percent_of_heat_by_frequency_cm-1": {"0 to 20": 25, "20 to 40": 40, "40 to 60": 17, "60 to 80": 3, "80 to 100": 8, "100 to 120": 3, "over 120": 4}, "percent_of_heat_by_branch": {"1": 28, "2": 33, "3": 20, "4": 1, "5": 0, "6": 1, "7 to 42": 17}, "modes_that_carry_the_most_heat": [{"branch": 3, "at": "q = (0, 0, 1/5)", "equivalent_wavevectors": 2, "frequency_cm-1": 25, "speed_km_per_s": 4.0, "lifetime_ps": 23, "percent_of_heat": 3.0}, {"branch": 3, "at": "q = (1/9, 0, 0)", "equivalent_wavevectors": 2, "frequency_cm-1": 21, "speed_km_per_s": 4.1, "lifetime_ps": 30, "percent_of_heat": 2.9}, {"branch": 2, "at": "q = (1/9, 1/7, 1/5)", "equivalent_wavevectors": 8, "frequency_cm-1": 25, "speed_km_per_s": 2.3, "lifetime_ps": 23, "percent_of_heat": 2.9}, {"branch": 3, "at": "q = (0, 1/7, 1/5)", "equivalent_wavevectors": 4, "frequency_cm-1": 40, "speed_km_per_s": 4.2, "lifetime_ps": 11, "percent_of_heat": 2.5}, {"branch": 2, "at": "q = (1/9, 0, 0)", "equivalent_wavevectors": 2, "frequency_cm-1": 12, "speed_km_per_s": 2.5, "lifetime_ps": 70, "percent_of_heat": 2.5}, {"branch": 3, "at": "q = (1/9, 1/7, 0)", "equivalent_wavevectors": 4, "frequency_cm-1": 33, "speed_km_per_s": 4.2, "lifetime_ps": 11, "percent_of_heat": 2.5}, {"branch": 1, "at": "q = (0, 0, 1/5)", "equivalent_wavevectors": 2, "frequency_cm-1": 16, "speed_km_per_s": 2.4, "lifetime_ps": 50, "percent_of_heat": 2.3}, {"branch": 2, "at": "q = (0, 1/7, 0)", "equivalent_wavevectors": 2, "frequency_cm-1": 16, "speed_km_per_s": 2.5, "lifetime_ps": 46, "percent_of_heat": 2.3}], "heat_capacity_weighted_anharmonic_linewidth_percent_of_frequency": 4.4, "cubic_forces_at_classical_thermal_displacements_percent_of_harmonic": 26, "four_phonon_percent_of_heat_carrying_phonons_scattering": 19, "tunnelling_percent_of_conductivity": 15}, "structure": {"cell": {"a": 7.512, "b": 7.753, "c": 10.698}, "sites": [["Ag", "2a", 0, 0, 0], ["Ag", "2b", 0, 0.5, 0.2834], ["Cr", "4c", 0.2411, 0, 0.3981], ["Sn", "4d", 0, 0.2444, 0.6402], ["Se", "4c", 0.2554, 0, 0.1595], ["Se", "4d", 0, 0.2854, 0.8897], ["S", "4c", 0.2367, 0, 0.6271], ["S", "4d", 0, 0.2139, 0.4013]], "relaxed_in": "r²SCAN", "starting_structure": "a calculated one from the Materials Project"}, "ground_state": {"method": "r²SCAN", "program": "dft", "energy_above_hull_meV_per_atom": 12, "magnetic_order": "antiferromagnetic"}, "notes_on_the_results": {"notes": ["The force constants were fitted to the forces in 50 randomly displaced supercells, without the long-range forces of Born charges, which couldn't be calculated.", "The conductivity would be 22% higher without four-phonon scattering, and unchanged in the relaxation-time approximation.", "Our own correction for the longest sound waves, which phono3py's mesh samples poorly, gives 14% of the conductivity.", "The grains' walls are taken to scatter every phonon. The conductivity in grains includes 0.18 W/(m K) of tunnelling, which was calculated again with the walls' scattering added to the modes' widths. The values by axis within one grain include tunnelling.", "Tunnelling isn't calculated again for the mean values without four-phonon scattering and with one isotope of each element, but is held at 0.18 W/(m K).", "By the fitted force constants, the lowest optical mode at Γ is 62 cm⁻¹, with 65% of its kinetic energy on Sn and 27% on Se (22% on Se1); and the lowest mode of the waves that double the cell, at q = (0, 1/2, 1/2), is 36 cm⁻¹, moving the atoms mostly along a, with 33% of its kinetic energy on Ag (18% on Ag1 and 15% on Ag2), 26% on Se (15% on Se1 and 11% on Se2) and 25% on Sn. Under 40 cm⁻¹ the fit can be off by tens of cm⁻¹, and can hide a weak instability. A mode can be low because its atoms are heavy, so these shares needn't show which atom is held most loosely.", "At 600 K its phonons are strongly damped. Heat then also shifts their frequencies, which is left out, and can change the value by a third or more.", "A separate calculation of its harmonic spectrum, by frozen waves, found no imaginary mode at its own wavevectors.", "The remaining notes are on the crystal's structure and ground state.", "Without a U, the gap in r²SCAN of a compound with moments on an open d shell can be several times too narrow."]}, "run_times": {"this_property": ["Drawing of randomly displaced supercells: 2 s on 4 vCPUs (AMD EPYC).", "r²SCAN single point, 54 runs (spin-polarised): from 95 s (84 atoms, 12 k-points) to 7.4 min (140 atoms, 18 k-points) on 16 vCPUs (AMD EPYC), summing to 3.1 h.", "PBEsol+U single point, 6 runs (28 atoms, 3×3×3 k-mesh, spin-polarised): 31 to 67 s each on 4 vCPUs (AMD EPYC), summing to 5.0 min.", "PBEsol+U single point, 2 runs (28 atoms, spin-polarised): 22 s (72 k-points) and 25 s (64 k-points) on 16 vCPUs (AMD EPYC).", "PBEsol+U search for the lowest filling of the orbitals (28 atoms, 4 k-points, spin-polarised, light settings): 19 s on 4 vCPUs (AMD EPYC).", "PBEsol+U relaxation (28 atoms, 36 k-points, spin-polarised, 6 steps): 40 s on 16 vCPUs (AMD EPYC).", "PBEsol+U single point with band energies, 2 runs (28 atoms, 72 k-points, spin-polarised): 27 s (bands at 4 k-points) and 87 s (bands at 72 k-points) on 16 vCPUs (AMD EPYC).", "phono3py and FourPhonon, phonon Boltzmann transport with three-phonon scattering and randomly sampled four-phonon processes, after a fit of force constants to given forces (14 atoms, 630 three-phonon q-points): 4.2 min on 16 vCPUs (AMD EPYC).", "Together these used 51 vCPU-hours."]}}